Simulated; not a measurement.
{"formula": "RuP4", "space_group": "P2_1/c", "property": "surface energy and band edges", "of": {"face": "(0 0 1)", "termination": "half a plane of P, with P at 1.13 Å beneath it as cut"}, "method": {"name": "r²SCAN on a slab, with HSE06 for the band edges that are marked so", "program": "dft", "known_error": "In our tests on ten faces, ionisation energies were on average 0.4 eV off in HSE06 and 0.8 in r²SCAN, and up to 1.1 and 1.7 too low (MgO), and seven faces' affinities 0.3 and 0.4 eV off on average, and up to 0.9 and 1.2; the surface energy is untested."}, "notes": ["The band edges are the crystal's own, and leave out the face's states in the gap.", "The cut leaves half of one plane on each side, and a face that ends in a whole plane can have very different values.", "The cut breaks 9.1 P–P (2.18 to 2.19 Å) and 9.1 Ru–P (2.37 to 2.38 Å) bonds per nm², for the two new faces together.", "The slab is bare and stoichiometric. A learned potential (PET-OMat) chose its cut and starting positions, from which r²SCAN relaxed it, with its middle held. A reconstruction may have been missed."], "caution": "The crystal's structure or ground state is in some doubt; see the notes after the results.", "structure": {"cell": {"a": 4.703, "b": 4.691, "c": 7.122, "beta": 99.49}, "sites": [["Ru", "2a", 0, 0, 0], ["P", "4e", 0.2151, 0.1911, 0.7485], ["P", "4e", 0.3797, 0.6493, 0.0888]], "relaxed_in": "r²SCAN", "starting_structure": "a calculated one from the Materials Project", "slab": {"atoms": 60, "thickness_A": 21.1, "surface_cell": {"a": 4.69, "b": 9.41, "gamma": 90.0}}}, "values": {"surface_energy_J_per_m2": 1.52, "ionisation_energy_eV": 5.39, "electron_affinity_eV": 4.44, "ionisation_energy_hse06_eV": 5.64, "electron_affinity_hse06_eV": 4.15, "gap_at_face_eV": 0.83, "empty_surface_states_below_conduction_bottom_eV": 0.12, "tensile_surface_stress_averaged_over_directions_N_per_m": 3.0, "outer_atoms_move_out_from_slab_middle_A": {"P": {"least": -0.6, "greatest": -0.05}}}, "ground_state": {"method": "r²SCAN", "program": "dft", "energy_above_hull_meV_per_atom": 17, "magnetic_order": "none"}, "notes_on_the_results": {"notes": ["Relaxing forms new P–P bonds of 2.21 Å in place of severed ones.", "The band edges in HSE06 rest on its gap for the crystal, of 1.49 eV. In our tests on eight semiconductors of Ru or Ir, HSE06's gaps were 0.3 eV wider than measured on average, and r²SCAN's were the nearer in six.", "Another cut of this face gives 1.82 J/m², as the mean of its two sides.", "The remaining notes are on the crystal's structure and ground state.", "The crystal lies 17 meV per atom above another structure of this formula, a measured one (COD 1534314) in space group P-1.", "At its size, the gap in r²SCAN is typically 20 to 40% too narrow, by our tests, and can be under half the real one."]}, "run_times": {"this_property": ["The learned potential PET-OMat, first guess at the structure, which DFT may not use (10 atoms): 8 s on 4 vCPUs (AMD EPYC).", "The learned potential PET-OMat, screening and relaxations of candidate slabs, 3 runs (at most 128 atoms): from 45 s (1 face) to 4.5 min (13 faces) on 16 vCPUs, summing to 6.1 min.", "r²SCAN relaxation in a fixed cell, 10 runs (cell with vacuum): from 21 s (20 atoms, 25 k-points, 8 steps) to 77 s (60 atoms, 30 k-points, 7 steps) on 16 vCPUs, summing to 7.0 min.", "r²SCAN single point, 18 runs: from 7 s (20 atoms, 25 k-points, cell with vacuum) to 2.4 min (50 atoms, 96 k-points, cell with vacuum) on 16 vCPUs, summing to 12 min.", "r²SCAN single point, 4 runs: from 10 s (10 atoms, 180 k-points) to 38 s (40 atoms, 8 k-points, cell with vacuum) on 4 vCPUs (AMD EPYC), summing to 92 s.", "r²SCAN single point with band energies, 3 runs (cell with vacuum): from 54 s (50 atoms, 24 k-points, bands at 29 k-points) to 1.7 min (60 atoms, 63 k-points, bands at 20 k-points) on 16 vCPUs (AMD EPYC), summing to 3.6 min.", "r²SCAN single point with band energies, 2 runs (10 atoms, bands at 1 k-point): 7 s (96 k-points) and 8 s (120 k-points) on 4 vCPUs (AMD EPYC).", "HSE06 single point with band energies (10 atoms, 96 k-points, bands at 7 k-points): 23 s on 16 vCPUs (AMD EPYC).", "HSE06 single point, 4 runs (cell with vacuum): from 35 s (20 atoms, 25 k-points) to 1.8 min (40 atoms, 12 k-points) on 16 vCPUs (AMD EPYC), summing to 4.6 min.", "Together these used 9.1 vCPU-hours.", "These runs were for 5 cuts of its faces together."]}}